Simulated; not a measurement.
{"formula": "Ca2FeSn2", "space_group": "C2/m", "property": "magnetic ground state among collinear orders", "method": {"name": "r²SCAN", "program": "dft", "known_error": "On metals of V to Ni other than oxides and halides in our tests, it told rightly whether a magnet has a net moment or is an antiferromagnet in 82 of 96, made strong magnets' net moments 14% too large on average, and gave moments to 13 of 22 that have no magnetic order. Its competing phases and elements may have used any of our builds. Put on one zero, their energies agreed within 0.13 meV per atom in nine of ten, but about one magnetic run in fifty ended in another state."}, "notes": ["The moments are spins alone, and a site's is that within a sphere whose radius is about 0.4 of its atom's shortest bond.", "A label such as Ca1 counts that element's sites, in the structure's order.", "The values with spin–orbit coupling rest on a further run, with no atom moved and the spins started along c. All the others leave it out.", "r²SCAN puts the magnetic metals Cr, Fe and Co too low in energy beside many of their compounds, so one that has been made can seem unstable, most of all where that element is among its competing phases.", "Plain r²SCAN's moments in the antiferromagnetic metals that we tested were about right where the measured ones are large, but 1 to 2 μB too high where those are about 2 μB or less. Plain r²SCAN also gives moments, small or large, to many metals that have no magnetic order."], "caution": "Some of these results are doubtful; see the notes after them.", "values": {"magnetic_order": "antiferromagnetic", "kind_of_order_is_decided_in_this_method": true, "net_moment_μB_per_formula_unit": 0.0, "site_moments_μB": {"Ca1": [0.03, -0.03], "Fe": [2.97, -2.97]}, "with_spin_orbit": {"sizes_of_spin_moments_μB": {"Fe": 2.97}}, "without_it_on_the_same_k_points": {"sizes_of_spin_moments_μB": {"Fe": 2.97}}, "list_of_orders": [{"order": "the ground state's order (spins opposed in half of the Fe–Fe pairs at 3.72 Å, none at 5.58 Å, all at 7.06 Å and all at 7.10 Å)", "energy_meV_per_magnetic_atom": -69}, {"order": "spins opposed in half of the Fe–Fe pairs at 3.72 Å, none at 5.58 Å, none at 7.06 Å and none at 7.10 Å", "energy_meV_per_magnetic_atom": -61}, {"order": "spins opposed in half of the Fe–Fe pairs at 3.72 Å, none at 5.58 Å, all at 7.06 Å and none at 7.10 Å", "energy_meV_per_magnetic_atom": -61}, {"order": "spins opposed in half of the Fe–Fe pairs at 3.72 Å, all at 5.58 Å, none at 7.06 Å and all at 7.10 Å", "energy_meV_per_magnetic_atom": -56}, {"order": "spins opposed in all of the Fe–Fe pairs at 3.72 Å, none at 5.58 Å, none at 7.06 Å and none at 7.10 Å", "energy_meV_per_magnetic_atom": -44}, {"order": "parallel spins", "energy_meV_per_magnetic_atom": 0}]}, "structure": {"cell": {"a": 11.369, "b": 4.691, "c": 11.091, "beta": 118.74}, "sites": [["Ca", "4i", 0.002, 0, 0.3333], ["Ca", "4i", 0.1825, 0, 0.1037], ["Fe", "4i", 0.2795, 0, 0.6387], ["Sn", "4i", 0.345, 0, 0.4299], ["Sn", "4i", 0.4851, 0, 0.1257]], "relaxed_in": "r²SCAN", "starting_structure": "a guess, made by putting other elements into a known structure and scaling its cell"}, "ground_state": {"method": "r²SCAN", "program": "dft", "energy_above_hull_meV_per_atom": 149}, "notes_on_the_results": {"notes": ["By their coarse meshes of k-points, the list's energies can be several meV off.", "Spins are opposed in half of the Fe–Fe pairs at 3.66 Å and in all at 4.69 Å. The spins form (110) layers 1.9 to 2.4 Å apart, two up and two down.", "This is the lowest state found from 15 collinear starts. The list's distances and energies, per Fe, are from rougher runs with fewer k-points, on the structure relaxed from parallel spins. With the two compared states relaxed and with the full k-points, this state lies 73 meV per Fe below parallel spins. The list leaves out further states, from −41 up.", "By our own fit to the orders' energies, the Fe–Fe pairs at 3.72 Å favour opposed spins, yet this order has half of them parallel. So a non-collinear order, which this search leaves out, may be lower.", "In its magnetic order, a distortion strains the crystal by up to 0.3% and shifts atoms by up to 0.02 Å, which is averaged out in the structure that is given."]}}